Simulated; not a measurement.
{"formula": "DyIBr2", "space_group": "C2/m", "property": "Bader charges", "method": {"name": "r²SCAN+rVV10, with Bader's analysis of the density", "program": "our DFT code", "known_error": "In our tests on ten compounds of lanthanides with 4f in the core, our DFT code's charge on the lanthanide was 0.03 to 0.08 e higher than VASP's, and no other element's differed by more."}, "notes": ["A Bader charge is not an oxidation state: in a salt it's usually smaller, and in an alloy it also counts how the atoms share the space.", "Our own script averages the atoms' charges, and gives any maximum of the density on a bond between two like atoms of a non-metal or metalloid to those atoms.", "The values leave out spin–orbit coupling.", "The remaining notes are on the crystal's structure and ground state.", "Dy is calculated as trivalent, with its 4f electrons held in the core, so their moment and levels are left out. Its PAW file is pslibrary's, regenerated with an added f projector that was set by agreement with VASP.", "The gap in r²SCAN+rVV10 is usually too narrow, but the 4f levels that are left out, above all Pr's and Tb's, can really lie inside a wide gap, and make the real one narrower still.", "With spin–orbit coupling a gap in r²SCAN+rVV10 is usually too narrow, so it needn't be nearer the real one than the gap without.", "The ground state's values with spin–orbit coupling are our DFT code's without it, plus the changes that VASP finds in r²SCAN, since our DFT code can't add it with our PAW files that hold 4f electrons in the core."], "caution": "The crystal's structure or ground state is in some doubt; see the notes after the results.", "values": {"mean_charges_e": {"Dy": 1.98, "I": -0.62, "Br": -0.68}, "mean_basin_volumes_Å3": {"Dy": 16.2, "I": 51.0, "Br": 39.9}}, "structure": {"cell": {"a": 7.051, "b": 12.823, "c": 6.865, "beta": 106.65}, "sites": [["Dy", "4g", 0, 0.1687, 0], ["I", "4i", 0.2358, 0, 0.2688], ["Br", "8j", 0.2566, 0.1807, 0.7582]], "relaxed_in": "r²SCAN+rVV10", "starting_structure": "a calculated one, made by putting other elements into a structure from the Materials Project or the Crystallography Open Database and relaxing it with the learned potential PET-OMat"}, "ground_state": {"method": "r²SCAN+rVV10", "program": "our DFT code", "energy_above_hull_meV_per_atom": 4, "magnetic_order_without_4f_moments": "none"}, "notes_on_the_results": {"notes": ["The remaining notes are on the crystal's structure and ground state.", "The ground state's band edges weren't searched for again with spin–orbit coupling, so its gap with that may be too wide."]}, "run_times": {"this_property": ["Our DFT code, r²SCAN+rVV10 single point with Bader charges (8 atoms, 135 k-points): 37 s on 4 vCPUs (Intel Xeon)."]}}